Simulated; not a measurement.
{"formula": "Ba3FeO4", "space_group": "R-3c", "property": "Bader charges", "method": {"name": "r²SCAN+U (U = 2.5 eV on Fe), with Bader's analysis of the density", "program": "our DFT code", "known_error": "In our tests on over 100 crystals, our DFT code's and VASP's mean charges of an element differed by 0.01 e in the median, and by about 0.3 e at most, in perchlorates, where our DFT code's match a calculation with all the electrons."}, "notes": ["Sites are numbered by element in the order of the structure's list, and are given only where an element's atoms differ by 0.05 e or more.", "A Bader charge is not an oxidation state: in a salt it's usually smaller, and in an alloy it also counts how the atoms share the space.", "Our own script averages the atoms' charges, and gives any maximum of the density on a bond between two like atoms of a non-metal or metalloid to those atoms.", "The remaining notes are on the crystal's structure and ground state.", "In our tests on oxides, the gap in r²SCAN with a U missed measured ones by 0.5 eV on average, and was about as often too wide as too narrow.", "r²SCAN+U can choose the wrong magnetic order, or give one to a crystal that really has none."], "values": {"mean_charges_e": {"Ba": 1.51, "Fe": 1.12, "O": -1.41}, "charges_of_unlike_sites_e": {"O1": -1.47, "O2": -1.39}, "mean_basin_volumes_Å3": {"Ba": 23.8, "Fe": 15.3, "O": 16.0}}, "structure": {"cell": {"a": 7.905, "c": 16.714}, "sites": [["Ba", "18e", 0.418, 0, 0.25], ["Fe", "6a", 0, 0, 0.25], ["O", "6b", 0, 0, 0], ["O", "18e", 0.7637, 0, 0.25]], "relaxed_in": "r²SCAN+U (U = 2.5 eV on Fe)", "starting_structure": "a guess, made by putting other elements into another crystal's structure, and relaxing or resizing it with learned potentials"}, "ground_state": {"method": "r²SCAN+U", "program": "our DFT code", "energy_above_hull_meV_per_atom": 0, "magnetic_order": "antiferromagnetic"}, "run_times": {"this_property": ["Our DFT code, r²SCAN+U single point with Bader charges (32 atoms, 108 k-points, spin-polarised): 38 s on 16 vCPUs (AMD EPYC)."]}}